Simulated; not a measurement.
{"formula": "Li2Au5Cd", "space_group": "I4/mmm", "property": "Bader charges", "method": {"name": "r²SCAN, with Bader's analysis of the density", "program": "our DFT code", "known_error": "In our tests on over 100 crystals, our DFT code's and VASP's mean charges of an element differed by 0.01 e in the median, and by about 0.3 e at most, in perchlorates, where our DFT code's match a calculation with all the electrons."}, "notes": ["Sites are numbered by element in the order of the structure's list, and are given only where an element's atoms differ by 0.05 e or more.", "A Bader charge is not an oxidation state: in a salt it's usually smaller, and in an alloy it also counts how the atoms share the space.", "Our own script averages the atoms' charges, and gives any maximum of the density on a bond between two like atoms of a non-metal or metalloid to those atoms.", "Electrons between the atoms, as in an electride, count as an atom's unless the density has a maximum there.", "The values leave out spin–orbit coupling."], "structure": {"cell": {"a": 5.756, "c": 8.073}, "sites": [["Li", "4c", 0, 0.5, 0], ["Au", "2a", 0, 0, 0], ["Au", "8f", 0.25, 0.25, 0.25], ["Cd", "2b", 0, 0, 0.5]], "relaxed_in": "r²SCAN", "starting_structure": "a calculated one from the Alexandria database"}, "values": {"mean_charges_e": {"Li": 0.88, "Au": -0.43, "Cd": 0.39}, "charges_of_unlike_sites_e": {"Au1": -0.31, "Au2": -0.46}, "mean_basin_volumes_Å3": {"Li": 3.4, "Au": 21.9, "Cd": 17.7}}, "ground_state": {"method": "r²SCAN", "program": "our DFT code", "energy_above_hull_meV_per_atom": 16, "magnetic_order": "none"}, "run_times": {"this_property": ["Our DFT code, r²SCAN single point with Bader charges (8 atoms, 9×9×9 k-mesh): 13 s on 4 vCPUs (AMD EPYC)."]}}